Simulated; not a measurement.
{"formula": "Na4Ga2S5", "space_group": "P2_1/c", "property": "band gap under pressure", "method": {"name": "r²SCAN, from cells of slightly less and more volume with the shape and atoms relaxed, at 0 K", "program": "dft", "known_error": "In our tests of r²SCAN on nine mostly stiff crystals without moments, the gap's dE/d ln V was on average 1.0 eV from the measured one and its dE/dP 7 meV per GPa, though a soft crystal's error per GPa can be many times that."}, "notes": ["The remaining notes are on the crystal's structure and ground state.", "The gap in r²SCAN is typically 20 to 30% too narrow, by our tests."], "structure": {"cell": {"a": 7.966, "b": 6.113, "c": 19.849, "beta": 91.26}, "sites": [["Na", "4e", 0.077, 0.2442, 0.0435], ["Na", "4e", 0.1109, 0.5025, 0.2006], ["Na", "4e", 0.3464, 0.5226, 0.7832], ["Na", "4e", 0.4027, 0.5397, 0.6024], ["Ga", "4e", 0.1661, 0.0672, 0.8658], ["Ga", "4e", 0.3456, 0.5864, 0.9636], ["S", "4e", 0.0914, 0.0227, 0.1728], ["S", "4e", 0.1346, 0.0702, 0.4024], ["S", "4e", 0.2576, 0.5635, 0.4706], ["S", "4e", 0.3684, 0.014, 0.7928], ["S", "4e", 0.3892, 0.0242, 0.5745]], "relaxed_in": "r²SCAN", "starting_structure": "a calculated one from the Materials Project"}, "values": {"gap_slope_with_pressure_meV_per_GPa": 83.8, "gap_slope_with_log_volume_eV": -2.6, "least_direct_gap_slope_with_log_volume_eV": -2.6, "hydrostatic_bulk_modulus_GPa": 31.0}, "ground_state": {"method": "r²SCAN", "program": "dft", "energy_above_hull_meV_per_atom": 0, "band_gap_eV": 3.21, "magnetic_order": "none"}, "notes_on_the_results": {"notes": ["With 2% less and more volume (steps of 0.02 in ln V), and the shape and atoms relaxed, the pressure changes by +0.65 and −0.59 GPa, which is a bulk modulus of 31.0 GPa. Each 1% of volume changes a by 0.27%, b by 0.34% and c by 0.40%, and the angles too.", "The r²SCAN gap changes by +52 meV when squeezed and by −52 meV when stretched, so dE/d ln V is −2.60 eV and dE/dP is 83.8 meV per GPa.", "The gap stays direct, so the least direct gap has nearly the same slope."]}, "run_times": {"this_property": ["r²SCAN relaxation in a fixed cell, 7 runs (44 atoms, 40 k-points): from 23 s (1 step) to 78 s (5 steps) on 16 vCPUs, summing to 5.9 min.", "r²SCAN single point with band energies, 3 runs (44 atoms, 12 k-points, bands at 31 k-points): 35 to 55 s each on 16 vCPUs (Intel Xeon), summing to 2.1 min.", "Together these used 2.1 vCPU-hours."]}}